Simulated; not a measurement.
{"formula": "Cs3Dy2YS6", "space_group": "C2/m", "property": "relaxed structure and formation energy", "method": {"name": "r²SCAN+rVV10", "program": "our DFT code"}, "notes": ["A learned potential took the relaxation's first steps, and DFT finished it. No distortion of lower symmetry was looked for, except any that an order of spins or orbitals brings, so the crystal may be unstable against one.", "The hull is built from a list of measured and predicted phases of these elements, in the same method. Most of those were relaxed by a learned potential and then loosely by DFT, which in a few left the potential's cell as it was.", "A label such as Cs1 counts that element's sites, in the structure's order.", "The formation energy is relative to bcc Cs, hcp Dy (taken without spin, though weak 5d moments would lower that metal by about 20 meV per atom in r²SCAN with 4f frozen), hcp Y (ferromagnetic in r²SCAN+rVV10, unlike the real metal; the moments lower that metal by about 40 meV per Y atom) and orthorhombic S₈.", "Our list of phases has no other structure of this formula, so none was compared.", "Dy is calculated as trivalent, with its 4f electrons held in the core, so their moment and levels are left out. Its PAW file is pslibrary's, regenerated with an added f projector that was set by agreement with VASP.", "Holding 4f in the core leaves false steps in formation energy from one lanthanide to the next. The energy above the hull mostly cancels these steps. A frozen 4f shell overstates the lanthanides' contraction. In our r²SCAN tests against measured cells, insulators' volumes were typically 2% too large with Pr or Nd and 1 to 2% too small with Dy to Tm, against 0.5% too large with Y, La or Lu.", "The gap in r²SCAN+rVV10 is usually too narrow, but the 4f levels that are left out, above all Pr's and Tb's, can really lie inside a wide gap, and make the real one narrower still."], "values": {"formation_energy_eV_per_atom": -2.178, "energy_above_hull_meV_per_atom": 3, "band_gap_eV": 2.42, "gap_is_direct": false, "least_direct_gap_eV": 2.74, "density_g_per_cm3": 4.87, "volume_Å3_per_atom": 28.56, "magnetic_order_without_4f_moments": "none", "dimensions_of_bonding": 3, "is_polar": false, "nearest_neighbours_Å": {"Dy–S": 2.76, "Y–S": 2.77, "Cs–S": 3.45}, "neighbours": {"Cs1": "6 S (2 at 3.45 and 4 at 3.46 Å)", "Cs2": "6 S (2 at 3.45 and 4 at 3.46 Å)", "Dy": "6 S at 2.76 Å [DyS₆ octahedron, angles 86 to 94°]", "Y": "6 S at 2.77 Å [YS₆ octahedron, angles 86 to 94°]", "S1": "2 Dy at 2.76 Å, 1 Y at 2.77 Å and 3 Cs (1 at 3.45 and 2 at 3.46 Å)", "S2": "2 Dy at 2.76 Å, 1 Y at 2.77 Å and 3 Cs (1 at 3.45 and 2 at 3.46 Å)"}, "lowest_mixture_of_other_formulas": [{"formula": "CsDyS2", "space_group": "P6_3/mmc", "share_of_atoms": 0.667, "formation_energy_eV_per_atom": -2.181, "structure_is_from": "the Materials Project"}, {"formula": "CsYS2", "space_group": "P6_3/mmc", "share_of_atoms": 0.333, "formation_energy_eV_per_atom": -2.181, "structure_is_by_analogy": true}], "energy_above_that_mixture_meV_per_atom": 3}, "structure": {"cell": {"a": 7.024, "b": 12.166, "c": 8.356, "beta": 106.28}, "sites": [["Cs", "2a", 0, 0, 0], ["Cs", "4g", 0, 0.3333, 0], ["Dy", "4h", 0, 0.1667, 0.5], ["Y", "2d", 0, 0.5, 0.5], ["S", "4i", 0.2271, 0, 0.6829], ["S", "8j", 0.2278, 0.3331, 0.6829]], "relaxed_in": "r²SCAN+rVV10", "before_relaxation": {"source": "a calculated one from the Alexandria database", "space_group": "C2/m", "cell": {"a": 7.114, "b": 12.322, "c": 8.405, "beta": 106.39}, "sites": [["Cs", "2a", 0, 0, 0], ["Cs", "4g", 0, 0.3333, 0], ["Dy", "4h", 0, 0.1667, 0.5], ["Y", "2d", 0, 0.5, 0.5], ["S", "4i", 0.2267, 0, 0.6817], ["S", "8j", 0.2275, 0.3331, 0.6816]]}}, "notes_on_the_results": {"notes": ["Through its 6 S, Dy shares edges with 3 Dy and 3 Y. Through its 6 S, Y shares edges with 6 Dy. That count leaves out Cs.", "No moments survive from a start with parallel spins.", "The band gap is indirect, from Γ to the zone-boundary point k = (0.5, 0.5, −0.5). The least direct gap lies at a point near k = (0.5, 0.39, −0.5). Here k is in the reciprocal axes of the conventional cell."], "on_the_method": {"known_error": "On compounds with a large volume per atom in our tests, it missed measured formation enthalpies by 0.06 eV per atom and volumes by 1.7% on average. Its competing phases and elements may have used any of our builds. Put on one zero, their energies agreed within 0.13 meV per atom in nine of ten, but about one magnetic run in fifty ended in another state."}}, "run_times": {"relaxation_and_ground_state": ["The learned potential PET-OMat, first guess at the structure, which DFT may not use (12 atoms): 7 s on 4 vCPUs (AMD EPYC).", "Our DFT code, r²SCAN+rVV10 single point (12 atoms, 30 k-points, spin-polarised): 33 s on 4 vCPUs (Intel Xeon).", "Our DFT code, r²SCAN+rVV10 single point (12 atoms, 108 k-points): 11 s on 16 vCPUs (Intel Xeon).", "Our DFT code, r²SCAN+rVV10 relaxation (12 atoms, 30 k-points, 4 steps): 13 s on 16 vCPUs (Intel Xeon).", "Our DFT code, r²SCAN+rVV10 single point with band energies, 3 runs (12 atoms, 30 k-points): from 8 s (bands at 36 k-points) to 19 s (bands at 77 k-points) on 16 vCPUs (Intel Xeon), summing to 36 s.", "Together these used 19 vCPU-minutes."]}}